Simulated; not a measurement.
{"formula": "TlNF", "space_group": "P2_1/c", "property": "band gap", "method": {"name": "HSE06, without phonons or spin–orbit coupling, but for the values that name the coupling", "program": "dft"}, "notes": ["HSE06's band edges were sought on its k-mesh, at points where the ground state's bands lie at or near their edges, and where its own levels pointed to a narrower gap. So a place that symmetry doesn't fix is usually taken from those bands, and is only rough.", "The change that spin–orbit coupling makes to the gap is from HSE06 made self-consistent with it.", "In our tests on five halides of Tl or Pb, HSE06's gap with the coupling was 0.4 to 1.0 eV narrower than the measured one.", "Coordinates of k are in the reciprocal axes of the conventional cell."], "structure": {"cell": {"a": 9.844, "b": 3.642, "c": 7.285, "beta": 100.04}, "sites": [["Tl", "4e", 0.1645, 0.2504, 0.164], ["N", "4e", 0.4791, 0.5878, 0.9408], ["F", "4e", 0.0849, 0.7501, 0.3947]], "relaxed_in": "r²SCAN+rVV10", "starting_structure": "a calculated one from the Alexandria database"}, "values": {"band_gap_eV": 4.3, "gap_type": "indirect", "valence_top_at": "near k = (0.25, 0.41, −0.48)", "conduction_bottom_at": "Γ", "least_direct_gap_eV": 4.38, "least_direct_gap_at": "Γ", "band_gap_with_spin_orbit_eV": 4.19, "least_direct_gap_with_spin_orbit_eV": 4.27}, "ground_state": {"method": "r²SCAN+rVV10", "program": "dft", "energy_above_hull_meV_per_atom": 25, "band_gap_eV": 3.62, "band_gap_with_spin_orbit_eV": 3.54, "magnetic_order": "none"}, "notes_on_the_results": {"on_the_method": {"known_error": "In our tests on ten ionic halides to which it gave 4 to 6 eV, HSE06 was 1.1 to 2.6 eV narrower than the measured band gap."}}, "run_times": {"this_property": ["HSE06 single point with band energies, 2 runs (12 atoms): 9 s (18 k-points, bands at 1 k-point) and 11 s (30 k-points, bands at 11 k-points) on 16 vCPUs.", "HSE06+SOC single point with band energies (12 atoms, 18 k-points, bands at 1 k-point): 29 s on 16 vCPUs (AMD EPYC).", "Together these used 13 vCPU-minutes."]}}